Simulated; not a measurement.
{"formula": "NaSn2VBr8", "space_group": "P2/m", "property": "magnetic ground state among collinear orders", "method": {"name": "r²SCAN+U+rVV10 (U = 1 eV on V)", "program": "dft", "known_error": "On oxides and halides with a U in our tests, it told rightly whether a magnet has a net moment or is an antiferromagnet in 158 of 184, missed measured ordered moments by 0.3 μB on average, and gave an order to 10 of 11 that really have none. Its competing phases and elements may have used any of our builds. Put on one zero, their energies agreed within 0.13 meV per atom in nine of ten, but about one magnetic run in fifty ended in another state."}, "notes": ["The moments are spins alone, and a site's is that within a sphere whose radius is about 0.4 of its atom's shortest bond.", "The values with spin–orbit coupling rest on a further run, with no atom moved and the spins started along c. All the others leave it out.", "In our tests on five chlorides and bromides, the gap in r²SCAN with a U was up to 1.5 eV too narrow."], "caution": "Some of these results are doubtful; see the notes after them.", "structure": {"cell": {"a": 6.479, "b": 8.123, "c": 6.975, "beta": 92.6}, "sites": [["Na", "1a", 0, 0, 0], ["Sn", "2l", 0.5, 0.2609, 0.5], ["V", "1b", 0, 0.5, 0], ["Br", "2m", 0.266, 0, 0.6475], ["Br", "2n", 0.1938, 0.5, 0.695], ["Br", "4o", 0.2411, 0.2717, 0.1372]], "relaxed_in": "r²SCAN+U+rVV10 (U = 1 eV on V)", "starting_structure": "a calculated one from the Alexandria database"}, "values": {"magnetic_order": "antiferromagnetic", "kind_of_order_is_decided_in_this_method": true, "net_moment_μB_per_formula_unit": 0.0, "site_moments_μB": {"V": [1.86, -1.86]}, "with_spin_orbit": {"sizes_of_spin_moments_μB": {"V": 1.86}}, "without_it_on_the_same_k_points": {"sizes_of_spin_moments_μB": {"V": 1.86}}, "list_of_orders": [{"order": "the ground state's order (spins opposed in all of the V–V pairs at 6.48 Å, none at 6.98 Å and all at 8.12 Å)", "energy_meV_per_magnetic_atom": -1.6}, {"order": "spins opposed in all of the V–V pairs at 6.48 Å, none at 6.98 Å and none at 8.12 Å", "energy_meV_per_magnetic_atom": -1.5}, {"order": "spins opposed in all of the V–V pairs at 6.48 Å, all at 6.98 Å and none at 8.12 Å", "energy_meV_per_magnetic_atom": -0.5}, {"order": "spins opposed in all of the V–V pairs at 6.48 Å, all at 6.98 Å and all at 8.12 Å", "energy_meV_per_magnetic_atom": -0.5}, {"order": "parallel spins", "energy_meV_per_magnetic_atom": 0}]}, "ground_state": {"method": "r²SCAN+U+rVV10", "program": "dft", "energy_above_hull_meV_per_atom": 67}, "notes_on_the_results": {"notes": ["By their coarse meshes of k-points, the list's energies can be several meV off.", "Spins are opposed in all of the V–V pairs at 6.48 Å and in none at 6.98 Å. The spins form alternating (110) layers, 5.1 Å apart. With its spins parallel, the net moment is 2.00 μB per formula unit, which counts the spin outside the spheres too.", "This is the lowest state found from nine collinear starts. The list's distances and energies, per V, are from rougher runs with fewer k-points, on the structure relaxed from parallel spins. With the full k-points, and relaxed only where that promised a gain, this state lies 1.6 meV per V below parallel spins. Relaxing this order promised next to no gain, so its structure is the one to which the parallel start relaxed. The list leaves out further states, from −0.2 up.", "The electrons with a U may settle in several states, and this is the lowest that a search found in this cell."]}}